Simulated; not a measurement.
{"formula": "CsTaWO6", "space_group": "Imma", "property": "orbital make-up of the electronic states", "method": {"name": "r²SCAN, with Löwdin's projections of the states", "program": "our DFT code", "known_error": "In our tests on 61 crystals, our DFT code and VASP agreed within 0.05 eV on a centre and 1 point on a share nine times in ten, but another choice of orbitals often changes a share by 10 to 60% of itself, and typically moves a centre by 0.1 eV, or by 0.3 for an early metal's d and 0.7 for a metal's p."}, "notes": ["Our DFT code projects the states on free atoms' orbitals, made orthogonal by Löwdin's method, and our own script averages over energy, so counts and shares are approximate.", "A shell's centre is the mean energy of the middle 80% of its filled states, over all its element's atoms, and its marks are the means around their 10% and 90% points. Its count includes its share of the bonds, so a formally empty shell has one too.", "What a shell has below the lowest energy that is counted, as in the 2s bands of N, O and F, is left out, so its count can be short.", "Energies are from the valence-band top, and states are counted down to −12 eV, or −17 for Cs 5p. A shell may have gaps between its marks, so its centre is a mean and needn't be a level. Weight in a distant band can pull a mark far out, and the centre too.", "The shares of the highest filled and the lowest empty state are means over any states that are degenerate with them. Those within 0.3 eV can differ, since a flatter band nearby can outweigh that state.", "The rest of the states lies in shells that aren't named, such as most elements' outer s, or in no orbital, as between the atoms. Most metals' empty p shells aren't projected on, so their neighbours' counts and shares take in part of that weight.", "The empty d shell of Cs isn't projected on, so the other atoms' shares take in part of that weight.", "These states are calculated without spin–orbit coupling, which would split Cs 5p, Ta 5d and W 5d.", "The remaining notes are on the crystal's structure and ground state.", "In a wide-gap oxide of Ti, V, Nb, Ta, Mo or W, the gap in r²SCAN is typically 0 to 15% below the measured edge of absorption, by our tests.", "With spin–orbit coupling a gap in r²SCAN is usually too narrow, so it needn't be nearer the real one than the gap without."], "structure": {"cell": {"a": 7.31, "b": 7.376, "c": 10.401}, "sites": [["Cs", "4e", 0, 0.25, 0.6276], ["Ta", "4a", 0, 0, 0], ["W", "4c", 0.25, 0.25, 0.25], ["O", "4e", 0, 0.25, 0.3075], ["O", "4e", 0, 0.25, 0.9366], ["O", "16j", 0.1895, 0.0686, 0.1275]], "relaxed_in": "r²SCAN", "starting_structure": "a calculated one from the Materials Project"}, "values": {"filled_shells": {"Cs 5p": {"electrons_per_atom": 6.0, "centre_eV": -6.18, "lower_mark_eV": -6.4, "upper_mark_eV": -5.4}, "Ta 5d": {"electrons_per_atom": 2.3, "centre_eV": -3.34, "lower_mark_eV": -5.4, "upper_mark_eV": -1.4}, "W 5d": {"electrons_per_atom": 3.0, "centre_eV": -4.17, "lower_mark_eV": -5.9, "upper_mark_eV": -1.9}, "O 2p": {"electrons_per_atom": 4.9, "centre_eV": -2.2, "lower_mark_eV": -5.0, "upper_mark_eV": -0.4}}, "shares_within_0.3_eV_of_the_valence_band_top_percent": {"O 2p": 97, "Ta 5d": 1, "the rest": 2}, "shares_within_0.3_eV_of_the_conduction_band_bottom_percent": {"W 5d": 64, "O 2p": 28, "Ta 5d": 5, "the rest": 4}, "shares_of_the_highest_filled_state_percent": {"O 2p": 98, "the rest": 1}, "shares_of_the_lowest_empty_state_percent": {"W 5d": 62, "O 2p": 25, "Ta 5d": 9, "the rest": 3}}, "ground_state": {"method": "r²SCAN", "program": "our DFT code", "energy_above_hull_meV_per_atom": 7, "magnetic_order": "none"}, "notes_on_the_results": {"notes": ["The highest energy at which Cs 5p holds most of the states is −5.95 eV, with no empty range between that and the next filled states.", "The remaining notes are on the crystal's structure and ground state.", "The crystal lies 7 meV per atom above another structure of this formula, one from our own calculations in space group Ima2."]}, "run_times": {"this_property": ["Our DFT code, r²SCAN single point with density of states (18 atoms, 5×5×5 k-mesh, 11×11×11 k-mesh for the density of states): 77 s on 16 vCPUs (Intel Xeon)."]}}